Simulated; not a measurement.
{"formula": "Hf", "space_group": "Im-3m", "property": "phonon spectrum", "method": {"name": "harmonic phonons by finite displacements in r²SCAN", "program": "Our DFT code for the forces and phonopy 4.13 for the interpolation, with our own scripts for the force constants and sums", "known_error": "In our tests of r²SCAN, 11 of 136 crystals with a measured structure had an imaginary mode, and in 7 crystals whose lowest mode was at 20i to 73i cm⁻¹, VASP's lay within 9 cm⁻¹ of it."}, "notes": ["The force constants are from frozen waves at 8 distinct wavevectors, on a superlattice that is at least 12 Å across.", "The electrons are smeared by 0.15 eV, which weakens any anomaly that comes from the Fermi surface.", "The zone's boundary is listed only where a wave doubles the cell.", "In a metal an imaginary mode can depend on the functional: in our test on a compound without moments, one of about 70i cm⁻¹ in r²SCAN was a real 75 in PBEsol.", "The k-points can move a metal's low modes far: in our tests a denser mesh raised one by half in one metal, and made a large imaginary one real in another.", "The dispersion's lines are in the reciprocal axes of the conventional cell, and run from Γ up to the wave that doubles the primitive cell. A point with * is interpolated, which is least sure for the lowest branches, and can make a real mode imaginary.", "A negative frequency is an imaginary one.", "The values leave out spin–orbit coupling.", "The remaining notes are on the crystal's structure and ground state.", "A real form can lie above another if it is made at high pressure or temperature. DFT can also misrank two forms, as r²SCAN puts rutile above anatase, and hcp Co above bcc."], "caution": "Some of these results are doubtful; see the notes after them.", "values": {"has_imaginary_modes": true, "most_imaginary_frequency_cm-1": -103, "most_imaginary_at": "N", "highest_frequency_cm-1": 132, "frequencies_at_zone_boundary_cm-1": {"N": [-103, 84, 90], "H": [132, 132, 132]}, "dispersion_cm-1": {"(ζ, 0, 0)": {"ζ = 0": [0, 0, 0], "ζ = 1/4*": [43, 43, 48], "ζ = 1/2": [67, 93, 93], "ζ = 3/4*": [114, 124, 124], "ζ = 1": [132, 132, 132]}, "(ζ, ζ, 0)": {"ζ = 0": [0, 0, 0], "ζ = 1/8*": [-28, 28, 55], "ζ = 1/4": [-58, 56, 90], "ζ = 3/8*": [-89, 77, 95], "ζ = 1/2": [-103, 84, 90]}, "(ζ, ζ, ζ)": {"ζ = 0": [0, 0, 0], "ζ = 1/4*": [-55, -55, 114], "ζ = 1/2": [-85, -85, -85], "ζ = 7/12*": [-91, -51, -51], "ζ = 3/4*": [87, 99, 99], "ζ = 1": [132, 132, 132]}}, "density_of_states": {"bin_width_cm-1": 10, "percent_of_modes": [0, 1, 2, 2, 4, 4, 5, 6, 8, 13, 14, 8, 4, 0], "percent_imaginary": 27.5}, "mean_frequency_cm-1": null, "zero_point_energy_meV_per_atom": null, "vibrational_entropy_J_per_K_mol_atoms": null, "isochoric_heat_capacity_J_per_K_mol_atoms": null}, "structure": {"cell": {"a": 3.539}, "sites": [["Hf", "2a", 0, 0, 0]], "relaxed_in": "r²SCAN", "starting_structure": "a calculated one from the Materials Project"}, "ground_state": {"method": "r²SCAN", "program": "our DFT code", "energy_above_hull_meV_per_atom": 208, "magnetic_order": "none"}, "notes_on_the_results": {"notes": ["The imaginary modes weren't calculated again with more k-points, although too few can make one where the bands are steep.", "There are imaginary modes at 4 of the 8 wavevectors that were calculated. The lowest calculated mode is 103i cm⁻¹ at N. It moves the atoms mostly across the wavevector. So the crystal, as calculated, would distort at 0 K, unless zero-point motion prevents it. Heat can make such a structure stable, which harmonic phonons can't show.", "The sums over the modes don't count as values, since they need every mode to be real. With every imaginary mode, which is 27.5% of all, taken as a real one of the same size, the sums over the zone give a mean frequency of 79 cm⁻¹, a zero-point energy of 14.6 meV per atom, and at 298 K an entropy of 51.9 and a heat capacity of 24.6 J/(K·mol of atoms).", "The remaining notes are on the crystal's structure and ground state.", "Another structure of this formula, a measured one (COD 1539076) in space group P6_3/mmc, lies 208 meV per atom below the crystal."]}, "run_times": {"this_property": ["Our DFT code, r²SCAN single point, 4 runs: from 5 s (1 atom, 24×24×24 k-mesh) to 31 s (2 atoms, 6,912 k-points) on 4 vCPUs (AMD EPYC), summing to 49 s.", "Our DFT code, r²SCAN single point, 7 runs: from 23 s (2 atoms, 6,912 k-points) to 74 s (4 atoms, 3,456 k-points) on 16 vCPUs (AMD EPYC), summing to 5.7 min.", "phonopy, phonon spectrum and thermal properties from given force constants (1 atom): 2 s on 4 vCPUs (Intel Xeon).", "phonopy, phonon density of states from given force constants (1 atom): 2 s on 4 vCPUs (Intel Xeon).", "phonopy, phonon dispersion from given force constants (1 atom): 1 s on 4 vCPUs (Intel Xeon).", "Together these used 95 vCPU-minutes."]}}